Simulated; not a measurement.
{"formula": "Y", "space_group": "P6_3/mmc", "property": "orbital make-up of the electronic states", "method": {"name": "r²SCAN, with Löwdin's projections of the states", "program": "our DFT code", "known_error": "In our tests on 61 crystals, our DFT code and VASP agreed within 0.05 eV on a centre and 1 point on a share nine times in ten, but another choice of orbitals often changes a share by 10 to 60% of itself, and typically moves a centre by 0.1 eV, or by 0.3 for an early metal's d and 0.7 for a metal's p."}, "notes": ["Our DFT code projects the states on free atoms' orbitals, made orthogonal by Löwdin's method, and our own script averages over energy, so counts and shares are approximate.", "A shell's centre is the mean energy of the middle 80% of its filled states, over all its element's atoms, and its marks are the means around their 10% and 90% points. Its count includes its share of the bonds, so a formally empty shell has one too.", "Energies are from the Fermi level, and states are counted down to −17 eV. A shell may have gaps between its marks, so its centre is a mean and needn't be a level. Weight in a distant band can pull a mark far out, and the centre too.", "Densities of states are of both spins, and are converged to about 5%, except beside narrow peaks and in dips. Those at the Fermi level are averaged over about 0.1 eV, so beside a steep edge they take in its tail.", "The rest of the states lies in shells that aren't named, such as most elements' outer s, or in no orbital, as between the atoms. Most metals' empty p shells aren't projected on, so their neighbours' counts and shares take in part of that weight.", "The d shell of Y is wide enough to take in part of the neighbours' states, so its weight in the filled states and at the Fermi level can be too high.", "The remaining notes are on the crystal's structure and ground state.", "A crystal with this formula and space group has been made, but this one began from another, predicted structure, and needn't have the same arrangement of atoms.", "r²SCAN can give a metal moments that are too large, or that the real one lacks, and can choose the wrong order."], "values": {"filled_shells": {"Y 4d": {"electrons_per_atom": 2.0, "centre_eV": -0.96, "lower_mark_eV": -2.0, "upper_mark_eV": -0.2}}, "states_at_the_fermi_level_per_eV_per_atom": 1.33, "mean_states_per_eV_per_atom_in_ranges_from_the_fermi_level": {"−1.5 to 0 eV": 1.2, "−0.3 to 0 eV": 1.2, "0 to 0.3 eV": 1.11, "0 to 1.5 eV": 1.53}, "shares_at_the_fermi_level_percent": {"Y 4d": 86, "the rest": 14}, "states_at_the_fermi_level_per_eV_per_atom_of_its_element": {"Y 4d": 1.14}}, "structure": {"cell": {"a": 3.63, "c": 11.789}, "sites": [["Y", "2a", 0, 0, 0], ["Y", "2c", "1/3", "2/3", 0.25]], "relaxed_in": "r²SCAN", "starting_structure": "a calculated one from the Alexandria database"}, "ground_state": {"method": "r²SCAN", "program": "our DFT code", "energy_above_hull_meV_per_atom": 31, "magnetic_order": "antiferromagnetic"}, "notes_on_the_results": {"notes": ["Within 1.5 eV of the Fermi level the density of states, per eV and atom and averaged over about 0.1 eV, is highest (2.34) at +1.10 eV. Within 1.5 eV of the Fermi level it is lowest (0.93) at −0.45 eV.", "The remaining notes are on the crystal's structure and ground state.", "Another structure of this formula, a measured one (COD 9010984) in space group P6_3/mmc too but with its atoms arranged differently, lies 31 meV per atom below the crystal."]}, "run_times": {"this_property": ["Our DFT code, r²SCAN single point with density of states (4 atoms, 363 k-points, 2,646-point k-mesh for the density of states, spin-polarised): 94 s on 4 vCPUs (AMD EPYC)."]}}